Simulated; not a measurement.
{"formula": "Y2BiIrO8", "space_group": "Cmmm", "property": "refractive index and optical absorption", "method": {"name": "r²SCAN by independent particles, moved to HSE06's gap, without excitons, local fields, phonons or spin–orbit coupling", "program": "dft", "known_error": "We have no test on magnets, and in our tests on 54 other crystals with direct gaps over 1.2 eV, it missed the refractive index measured below the gap by 3% on average."}, "notes": ["Spin–orbit coupling, which is left out, may change the gap and this spectrum.", "The onsets share the error of HSE06's gap. In our one test on a magnet of a 4d or 5d metal HSE06's gap was about 2 eV wider than the measured one, and in 44 magnetic insulators of 3d metals it missed by 0.7 eV on average.", "The remaining notes are on the crystal's structure and ground state.", "The magnetic orders were compared without spin–orbit coupling, which is strong on Ir, and can change which is lowest.", "r²SCAN can choose the wrong magnetic order, or give one to a crystal that really has none."], "caution": "The crystal's structure or ground state is in some doubt; see the notes after the results.", "values": {"refractive_index_at_long_wavelengths": 2.45, "electronic_permittivity": 6.01, "refractive_index_at_589_nm": 2.82, "refractive_index_at_589_nm_by_polarisation": {"along a": 2.85, "along b": 2.34, "along c": 3.21}, "birefringence_at_long_wavelengths": 0.611, "birefringence_at_589_nm": 0.86, "abbe_number": null, "onset_of_direct_absorption_at_1_per_μm_eV": 2.3, "onset_above_band_gap_eV": 0.04, "onset_of_direct_absorption_at_10_per_μm_eV": 2.41, "direct_absorption_at_589_nm_per_μm": 0, "efficiency_of_an_ideal_solar_cell_0.5_μm_thick_by_direct_absorption_percent": 15.9}, "structure": {"cell": {"a": 6.93, "b": 7.125, "c": 6.652}, "sites": [["Y", "4k", 0, 0, 0.2552], ["Bi", "2b", 0.5, 0, 0], ["Ir", "2c", 0.5, 0, 0.5], ["O", "4g", 0.1991, 0, 0], ["O", "4h", 0.2258, 0, 0.5], ["O", "8n", 0, 0.3209, 0.2705]], "relaxed_in": "r²SCAN", "starting_structure": "a calculated one from the Alexandria database"}, "ground_state": {"method": "r²SCAN", "program": "dft", "energy_above_hull_meV_per_atom": 39, "magnetic_order": "antiferromagnetic"}, "notes_on_the_results": {"notes": ["Every transition is moved up by 1.18 eV, which makes the least direct gap 2.29 eV, as in HSE06. The band gap in HSE06 is 2.26 eV, and without phonons nothing is absorbed between the two.", "The transition across r²SCAN's least direct gap is forbidden or nearly so: its Kane energy 2|p|²/m is under 0.01 eV. The first transition at that point whose mean Kane energy is 1 eV or more lies 0.65 eV higher.", "The polarisations' onsets lie close together: their spread, from where one reaches 1 per μm to where all do, is 0.03 eV.", "Up to 9 eV, the mean ε₂, smoothed, has peaks of 3.1 at 2.5 eV, 9.8 at 3.8 eV and 4.4 at 7.2 eV.", "The mean index doesn't rise from 656 nm to 486, where it is 2.70 and 2.39, so it has no Abbe number.", "Sunlight (AM1.5G) offers 9.6 mA/cm² above the band gap of 2.26 eV, of which a film 500 nm thick on a mirror, with no reflection at its front, absorbs 8.8. With only the radiative loss of a perfect absorber with that gap, a film's efficiency would be 15.9%. That is as uncertain as the absorption near the edge.", "The shift exceeds the gap that it corrects, so the strength of the absorption near the edge is uncertain. Where that absorption is strong, the index is uncertain too, even at long wavelengths. In a magnet one shift for all transitions is crude, and those within an ion's own shell, which colour many such crystals, are missing. With Bi, spin–orbit coupling could lower the edge by anything from almost nothing to about 1.2 eV, depending on which states form it. If p, d or f levels of Bi and Ir form a band edge, spin–orbit coupling mixes them, which can brighten a weak or forbidden transition, though not one that parity forbids.", "The remaining notes are on the crystal's structure and ground state.", "Without a U, the gap in r²SCAN of a compound with moments on an open d shell can be several times too narrow."]}, "run_times": {"this_property": ["HSE06 single point with band energies (24 atoms, 3×3×3 k-mesh, bands at 9 k-points, spin-polarised): 72 s on 16 vCPUs (AMD EPYC).", "r²SCAN single point with independent-particle optics, 2 runs (24 atoms, 128 k-points, spin-polarised): 20 s (1 k-point for the optics, 61 empty bands) and 7.0 min (101 empty bands) on 16 vCPUs (AMD EPYC).", "Together these used 2.3 vCPU-hours."]}}